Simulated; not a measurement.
{"formula": "YOF", "space_group": "Pbca", "property": "electronic permittivity and Born charges", "method": {"name": "HSE06 perturbation theory, with the ions held, on the structure from r²SCAN", "program": "dft", "known_error": "In our tests of HSE06 on 19 crystals without moments, the electronic permittivity was typically 2% from the measured one, and at worst 35% too low."}, "notes": ["The indices and the reflectance, at normal incidence, hold well below the gap and above the vibrations, and the polarisability is by Clausius and Mossotti's relation. A single permittivity is a mean over directions, and the single index and the reflectance follow from the mean electronic permittivity. The principal indices are listed lowest first, and the birefringence is their spread.", "Tensors have x along a and y in the plane of a and b, and a Born tensor is that of the atom at its site's listed position, with a row for each direction of the field. An element's sites are numbered in the structure's order.", "The structure's stability wasn't tested in HSE06.", "The remaining notes are on the crystal's structure and ground state.", "The gap in r²SCAN is typically 20 to 30% too narrow, by our tests."], "structure": {"cell": {"a": 5.427, "b": 10.813, "c": 10.738}, "sites": [["Y", "8c", 0.2115, 0.0139, 0.1257], ["Y", "8c", 0.2407, 0.2367, 0.3758], ["O", "8c", 0.0078, 0.6321, 0.5048], ["O", "8c", 0.019, 0.625, 0.2419], ["F", "8c", 0.0084, 0.6161, 0.9922], ["F", "8c", 0.0118, 0.1253, 0.742]], "relaxed_in": "r²SCAN", "starting_structure": "a calculated one from the Open Quantum Materials Database"}, "values": {"electronic_permittivity": 3.12, "refractive_index": 1.77, "principal_refractive_indices": [1.748, 1.772, 1.782], "birefringence": 0.034, "reflectance_below_the_gap": 0.077, "electronic_polarisability_Å3_per_formula_unit": 3.9, "electronic_permittivity_tensor": [[3.14, 0, 0], [0, 3.06, 0], [0, 0, 3.18]], "born_charges_e": [{"site": "Y1", "mean": 3.67, "tensor": [[3.62, 0.03, 0.22], [0.01, 3.6, 0.31], [0.31, 0.41, 3.78]]}, {"site": "Y2", "mean": 3.72, "tensor": [[3.83, -0.22, 0.08], [-0.32, 3.57, 0.31], [0.06, 0.42, 3.76]]}, {"site": "O1", "mean": -2.31, "tensor": [[-2.14, -0.04, 0.11], [0.06, -2.38, -0.01], [0.06, 0, -2.43]]}, {"site": "O2", "mean": -2.33, "tensor": [[-2.58, 0.13, -0.02], [0.05, -1.95, 0.04], [0.02, 0.07, -2.46]]}, {"site": "F1", "mean": -1.38, "tensor": [[-1.51, -0.01, -0.04], [-0.05, -1.3, -0.01], [-0.02, 0.01, -1.33]]}, {"site": "F2", "mean": -1.36, "tensor": [[-1.22, 0.03, -0.01], [0.02, -1.55, 0.01], [0.01, -0.01, -1.32]]}]}, "measured": ["Measured on YOF (orthorhombic): refractive index 1.76 (at 589 nm)."], "ground_state": {"method": "r²SCAN", "program": "dft", "energy_above_hull_meV_per_atom": 23, "magnetic_order": "none"}, "notes_on_the_results": {"notes": ["The remaining notes are on the crystal's structure and ground state.", "The crystal lies 23 meV per atom above another structure of this formula, a measured one (COD 2106385) in space group R-3m."]}, "run_times": {"this_property": ["HSE06 single point (48 atoms, 4 k-points): 30 s on 16 vCPUs (AMD EPYC).", "HSE06 DFPT permittivity and Born charges with their ground state (48 atoms, 4 k-points, further k-points of its own for the field's response): 2.2 min on 16 vCPUs (AMD EPYC).", "Together these used 43 vCPU-minutes."]}}